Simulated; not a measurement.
{"formula": "Na3Mg2RhO6", "space_group": "C2/m", "property": "magnetic ordering temperature, exchange couplings and magnons", "method": {"name": "r²SCAN fit to collinear orders' energies, with a classical Monte Carlo", "program": "The DFT code and UppASD 6.0.2", "known_error": "On insulators in our tests, it came within a quarter of the measured ordering temperature for 8 of 17, and was mostly too high."}, "notes": ["These values belong to the calculated collinear order, which may well not be the real one, and another order would have others.", "The couplings are from the energies of collinear orders, with the relaxed crystal held. 10 runs were made, in cells of up to 24 atoms. The k-meshes have 140 to 168 points.", "The Curie–Weiss temperature is much rougher than an ordering temperature, and can have the wrong sign where couplings compete.", "A coupling's neighbours are the number of such pairs that an atom of its first site has, on average.", "With the same couplings, quantum spins S would have mean-field and Curie–Weiss temperatures (S + 1)/S times as large as these classical ones.", "The remaining notes are on the crystal's structure and ground state.", "r²SCAN can choose the wrong magnetic order, or give one to a crystal that really has none."], "caution": "Some of these results are doubtful; see the notes after them.", "values": {"neel_temperature_K": 115, "mean_field_temperature_K": 179, "curie_weiss_temperature_K": 152, "model_keeps_the_order": true, "magnon_bandwidth_meV": 86, "fastest_magnon_speed_km_per_s": 8.4, "slowest_magnon_speed_km_per_s": 2.7, "mean_spins_with_what_they_induce_μB": {"Rh": 2.0}, "chief_couplings": [{"pair": "Rh–Rh", "distance_Å": 5.24, "neighbours": 2, "spins": "parallel", "J_meV": 0.8}, {"pair": "Rh–Rh", "distance_Å": 5.27, "neighbours": 4, "spins": "parallel", "J_meV": 10.3}, {"pair": "Rh–Rh", "distance_Å": 5.59, "neighbours": 2, "spins": "opposed", "J_meV": -2.4}, {"pair": "Rh–Rh", "distance_Å": 6.35, "neighbours": 2, "spins": "opposed", "J_meV": -0.03}, {"pair": "Rh–Rh", "distance_Å": 7.06, "neighbours": 4, "spins": "opposed", "J_meV": 0.34}]}, "structure": {"cell": {"a": 5.24, "b": 9.146, "c": 5.587, "beta": 108.26}, "sites": [["Na", "2a", 0, 0, 0], ["Na", "4g", 0, 0.3303, 0], ["Mg", "4h", 0, 0.1686, 0.5], ["Rh", "2d", 0, 0.5, 0.5], ["O", "4i", 0.254, 0, 0.7], ["O", "8j", 0.2276, 0.3401, 0.7051]], "relaxed_in": "r²SCAN", "starting_structure": "a calculated one from the Alexandria database"}, "ground_state": {"method": "r²SCAN", "program": "dft", "energy_above_hull_meV_per_atom": 0, "magnetic_order": "antiferromagnetic", "kind_of_order_is_decided_in_this_method": false}, "notes_on_the_results": {"notes": ["They are fitted to E = −Σ J e·e over pairs of unit vectors, so a positive J favours parallel spins. There are 5 couplings, out to 7.1 Å, which take in those of longer bonds. They have as many terms as there are energies, so nothing tests the fit. In this method it is a metal, whose couplings can reach much further than these cells show, so the fit is rougher than an insulator's.", "All of one atom's couplings add up to: Rh +46.3 meV. In such a sum each counts as positive where it favours this order. In the model, parallel spins lie 3.6 meV per spin above this order, with the structure held.", "In the model this order is stable against every small turn, so no spiral, canting or other order lies lower.", "The magnons are from linear spin-wave theory without anisotropy. The higher magnons would be broadened by the electrons' spin flips.", "The remaining notes are on the crystal's structure and ground state.", "The magnetic order is undecided, since the lowest states are too close to rank with confidence.", "Without a U, the gap in r²SCAN of a compound with moments on an open d shell can be several times too narrow.", "The ground state leaves out spin–orbit coupling, which is strong on Rh, and can change or remove the moments, and with them the order and any gap."]}, "run_times": {"this_property": ["r²SCAN single point, 10 runs (24 atoms, spin-polarised): from 10 s (144 k-points) to 53 s (168 k-points) on 16 vCPUs, summing to 4.0 min.", "UppASD, classical Heisenberg Monte Carlo temperature scan with the model's ground state and spin waves (2 spins and 14 couplings per cell, supercells of some thousands of spins): 18 s on 16 vCPUs (AMD EPYC).", "Together these used 69 vCPU-minutes."]}}